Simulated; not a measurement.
{"formula": "SrRh2Zn9", "space_group": "I4_1/amd", "property": "plasma frequency and Fermi velocity", "method": {"name": "r²SCAN", "program": "The DFT code and BoltzTraP2 26.3.1", "known_error": "In our tests on 28 metals, its plasma frequencies missed the measured ones by 13% in the median and were mostly too high, most of all in the magnets Fe and FeSn, at 1.7 and 2.6 times the measured."}, "notes": ["BoltzTraP2 interpolated the bands from 943 irreducible k-points. The sums over the Fermi surface are at 300 K, without spin–orbit coupling. The plasma frequency is Drude's, unscreened. All electrons are taken to have one mean free path λ, which isn't calculated. Correlations that make electrons heavier are left out."], "structure": {"origin_choice": 2, "cell": {"a": 10.518, "c": 6.941}, "sites": [["Sr", "4a", 0, 0.75, 0.125], ["Rh", "8d", 0, 0, 0.5], ["Zn", "4b", 0, 0.25, 0.375], ["Zn", "32i", 0.1231, 0.0419, 0.1876]], "relaxed_in": "r²SCAN", "starting_structure": "a calculated one from the Alexandria database"}, "values": {"plasma_frequency_eV": 3.61, "rms_fermi_velocity_1e5_m_per_s": 4.39, "resistivity_times_mean_free_path_1e-16_ohm_m2": 18.4, "lowest_plasma_frequency_eV": 3.54, "highest_plasma_frequency_eV": 3.74, "resistivity_times_mean_free_path_along_best_axis_1e-16_ohm_m2": 17.8, "resistivity_times_mean_free_path_along_worst_axis_1e-16_ohm_m2": 18.7}, "ground_state": {"method": "r²SCAN", "program": "dft", "energy_above_hull_meV_per_atom": 5, "magnetic_order": "none"}, "notes_on_the_results": {"notes": ["The plasma frequency is 3.54 eV in the ab plane and 3.74 along c, with a root mean square of 3.61. On their own k-mesh, these sums have 0.41 states per eV and atom at the Fermi level.", "The resistivity times λ is 18.7 × 10⁻¹⁶ Ω m² in the ab plane and 17.8 along c, with a harmonic mean of 18.4."]}, "run_times": {"this_property": ["r²SCAN single point with band energies, 9 runs (24 atoms, 160 k-points): from 24 s (bands at 36 k-points) to 4.2 min (bands at 943 k-points) on 16 vCPUs, summing to 15 min.", "BoltzTraP2, band interpolation and Boltzmann transport, 5 runs (24 atoms): from 4 s (7 bands, 36 irreducible k-points) to 15 s (8 bands, 943 irreducible k-points) on 4 vCPUs (AMD EPYC), summing to 35 s.", "Together these used 4.0 vCPU-hours."]}}